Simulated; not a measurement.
{"formula": "Y3Al", "space_group": "Pm-3m", "property": "phonon-limited electrical resistivity", "method": {"name": "An attempt at harmonic phonons and their coupling to each spin's electrons by linear response in PBEsol, without spin–orbit coupling", "program": "dft", "known_error": "It leaves out magnons and disorder of the spins, and in our tests it gave 0.24 to 0.79 times the measured resistivities of seven magnets that are ordered at 300 K, and Fe's current a polarisation of 21%, against 77% measured in a film (arXiv:2412.20531)."}, "notes": ["It's in PBEsol since we don't run r²SCAN's linear response on magnets.", "The remaining notes are on the crystal's structure and ground state.", "A real form can lie above another if it is made at high pressure or temperature. DFT can also misrank two forms, as r²SCAN puts rutile above anatase, and hcp Co above bcc."], "caution": "The crystal's structure or ground state is in some doubt; see the notes after the results.", "structure": {"cell": {"a": 4.794}, "sites": [["Y", "3c", 0, 0.5, 0.5], ["Al", "1a", 0, 0, 0]], "relaxed_in": "r²SCAN", "starting_structure": "a calculated one from the Materials Project"}, "values": {"resistivity_300K_microohm_cm": null}, "ground_state": {"method": "r²SCAN", "program": "dft", "energy_above_hull_meV_per_atom": 64, "magnetic_order": "ferromagnetic"}, "notes_on_the_results": {"notes": ["No value is given. PBEsol loses its moments, so the response would be of another state than the ground state's. Either state may be the real one.", "The remaining notes are on the crystal's structure and ground state.", "Another structure of this formula, one from Alexandria in space group Immm, lies 30 meV per atom below the crystal.", "DFT often gives a metal weak moments that the real one lacks, so this one's may not be real."]}, "run_times": {"this_property": ["PBEsol single point (4 atoms, 5×5×5 k-mesh, spin-polarised): 7 s on 4 vCPUs (AMD EPYC).", "PBEsol relaxation, 2 runs (4 atoms): 8 s (500 k-points, 5 steps) and 10 s (2,048 k-points, 4 steps) on 4 vCPUs (AMD EPYC).", "PBEsol relaxation (4 atoms, 2,048 k-points, spin-polarised, 2 steps): 7 s on 16 vCPUs (AMD EPYC).", "Together these used 3.5 vCPU-minutes."]}}